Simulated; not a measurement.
{"formula": "Ti5Pd5Pt2", "space_group": "C2/m", "property": "optical response and colour of a metal", "method": {"name": "r²SCAN", "program": "dft", "known_error": "In our tests on 21 metals, its reflectance near 633 nm missed the measured one by 4 percentage points in the median, but by 19 to 28 in copper, TiN and AuAl₂, and in an earlier test by 38 in VN."}, "notes": ["The spectrum is that of independent particles, without local fields or spin–orbit coupling. The free electrons' damping isn't calculated, but taken as 0.1 eV. The transitions between bands are smeared by 0.1 eV, and their lifetimes, which would smooth peaks and dips, are left out.", "A reflectance is a flat surface's at normal incidence, and the colour is that of its mirror reflection in daylight. They and ε are means over polarisations. The film is free-standing and has that mean ε, and the sunlight is AM1.5G. The sphere is far smaller than the wavelength, and a value for a range is a mean over photon energy. The dip is the lowest clear local minimum from 390 to 750 nm, and its place is only rough.", "The lowest plasmon is taken as the first energy at which ε₁ rises through zero with an ε₂ under 2, or under 5 if that zero is sharp. The strongest peak of energy loss can lie far higher. Over 8 eV ε₁ often grazes zero, so the plasmon can be many eV wide, and another zero could have counted. Its energy hasn't been tested against measurement."], "values": {"unscreened_plasma_energy_of_free_electrons_eV": 2.69, "least_unscreened_plasma_energy_over_polarisations_eV": 2.11, "polarisation_of_plasmon_and_onset": "in the direction in which the crystal conducts best", "lowest_plasmon_eV": 11.58, "interband_onset_eV": null, "reflectance_percent": {"450 nm": 54, "550 nm": 53, "633 nm": 54, "650 nm": 53}, "permittivity_at_633_nm": {"ε1": 5.0, "ε2": 24}, "dip_in_reflectance": {"wavelength_nm": 560, "reflectance_percent": 52}, "interband_ε2": {"0.5 eV": 85, "0.75 eV": 51, "1 eV": 37, "1.25 eV": 32, "1.5 eV": 29, "2 eV": 23, "3 eV": 21, "5 eV": 9.5}, "colour_CIELAB": {"L*": 78, "a*": 1, "b*": -1, "C*": 1}, "sunlight_absorbed_by_an_opaque_piece_percent": 42, "daylight_through_a_10_nm_film_percent": 19, "width_of_hyperbolic_range_eV": 0.0, "absorption_of_a_small_sphere_in_water_um2_per_um3": {"400 to 700 nm": 11, "700 to 1350 nm": 4.4}, "mean_interband_ε2_from_800_to_2500_nm": 43}, "structure": {"cell": {"a": 12.03, "b": 3.748, "c": 8.999, "beta": 114.44}, "sites": [["Ti", "2a", 0, 0, 0], ["Ti", "4i", 0.154, 0, 0.4843], ["Ti", "4i", 0.258, 0, 0.2359], ["Pd", "2d", 0, 0.5, 0.5], ["Pd", "4i", 0.3435, 0, 0.0016], ["Pd", "4i", 0.4068, 0, 0.7426], ["Pt", "4i", 0.0856, 0, 0.745]], "relaxed_in": "r²SCAN", "starting_structure": "a calculated one from the Alexandria database"}, "ground_state": {"method": "r²SCAN", "program": "dft", "energy_above_hull_meV_per_atom": 100, "magnetic_order": "none"}, "notes_on_the_results": {"notes": ["The free electrons' plasma energy is 2.69 eV (3.3 along b, 2.5 at 11° from c and 2.1 at 36° from a). The plasmon is given for light polarised in the direction in which the crystal conducts best. That polarisation's ε₁ first rises through zero at 0.97 eV, but with an ε₂ of 38 that is too damped to count as a plasmon. The lowest zero that is sharp, or has little loss, is the plasmon at 11.58 eV.", "For light polarised in the direction in which the crystal conducts best, the ε₂ of the transitions between bands is already over 1 at 0.3 eV, the lowest energy that is looked at, so no onset is given. A clear window, in which it stays under 1 just above the plasmon, is looked for only where the plasmon lies under 5 eV.", "At 633 nm, depending on the polarisation, the reflectance runs from 51 to 58%, a contrast of 6 points by the unrounded values.", "The absorption of a small sphere of it in water has no strong, clear peak between 0.5 and 5 eV, but rises to 53 μm² per μm³ by 5 eV. The sphere's plasmon needs ε₁ near −3.5 and a small ε₂.", "From 0.3 eV, the lowest energy that is looked at, to 1.31 eV, ε₁ is negative for one polarisation and positive for another, and that is the widest of several such stretches. But to count as hyperbolic it has to be larger in size than ε₂ in both, and no such range is 0.05 eV wide. Within that stretch it comes nearest at 0.86 eV, where ε is −8.3 + 42i along b and 7.4 + 36i at 35° from a."]}, "run_times": {"this_property": ["r²SCAN single point with independent-particle optics (12 atoms, 400 k-points, 212 bands, k·p interpolation between the k-points): 2.6 min on 16 vCPUs (Intel Xeon)."]}}